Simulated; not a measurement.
{"formula": "CeIn3", "space_group": "Pm-3m", "property": "magnetic moments under pressure", "method": {"name": "r²SCAN, from cells of slightly less and more volume with the shape and atoms relaxed, at 0 K", "program": "dft", "known_error": "In our tests of r²SCAN on three strongly magnetic metals, the net moment's fall with pressure was within 12% of the measured one in two of them, but three times too small in YFe₂, and in 29 crystals whose d ln m/d ln V was 1 or more, another meta-GGA found no magnetic order in half, and typically differed by a factor of two in the rest."}, "notes": ["The remaining notes are on the crystal's structure and ground state.", "r²SCAN leaves the 4f electron of trivalent Ce at the Fermi level, which can make an insulator a metal. A partly filled 4f shell has several states in r²SCAN, and a calculation can end in one that is up to 0.1 eV per atom above the lowest.", "r²SCAN can give a metal moments that are too large, or that the real one lacks, and can choose the wrong order."], "caution": "Some of these results are doubtful; see the notes after them.", "structure": {"cell": {"a": 4.697}, "sites": [["Ce", "1a", 0, 0, 0], ["In", "3c", 0, 0.5, 0.5]], "relaxed_in": "r²SCAN", "starting_structure": "a measured one from the Crystallography Open Database"}, "values": {"log_moment_slope_with_log_volume": 1.11, "hydrostatic_bulk_modulus_GPa": 56.4}, "measured": ["The measured bulk modulus is 67 ± 3 GPa (quoted by Kumar et al., arXiv:cond-mat/0405043, 2004).", "Crystals usually soften as they warm, so a modulus that is measured at room temperature tends to lie below the true one at 0 K.", "Measured: bulk modulus 67 GPa (cubic)."], "ground_state": {"method": "r²SCAN", "program": "dft", "energy_above_hull_meV_per_atom": 0, "magnetic_order": "antiferromagnetic"}, "notes_on_the_results": {"notes": ["With 2% less and more volume (steps of 0.02 in ln V), and the shape and atoms relaxed, in the same magnetic order, the pressure changes by +1.18 and −1.07 GPa, which is a bulk modulus of 56.4 GPa.", "The integral of the spin density's size, which is 0.29 μB per atom, changes by −2.22% when squeezed and by +2.22% when stretched, so d ln m/d ln V is 1.11.", "Its elastic constants didn't settle whether the structure is mechanically stable, and these results are for it with its symmetry kept.", "The remaining notes are on the crystal's structure and ground state.", "Learned potentials relaxed some other structures of this formula and put them higher, and DFT didn't calculate them, so one may still be lower.", "In its magnetic order, a distortion strains the crystal by up to 0.3%, which is averaged out in the structure that is given."]}, "run_times": {"this_property": ["r²SCAN relaxation in a fixed cell, 5 runs (8 atoms, 432 k-points, spin-polarised, 1 step): 25 to 38 s each on 16 vCPUs (AMD EPYC), summing to 2.7 min."]}}